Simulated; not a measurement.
{"material": "amorphous Y₀.₇La₀.₃O₁.₅ on 4H-SiC", "family": "amorphous insulators on GaN and silicon carbide", "design": {"channel": "4H-SiC", "host": "Y", "guest": "La", "share": 0.3, "nitrogen": 0}, "what": "one cell of amorphous Y₀.₇La₀.₃O₁.₅", "formula": "La12Y28O60", "method": "Quenched from the melt with the learned potential PET-MAD, which also gave the vibrations, and relaxed with its cell in r²SCAN (our DFT code). The gap with vibrations is from one snapshot, so its difference from the gap at rest is noisy. A gap is at Γ. It passes over one filled level for every 20 anions, and up to as many empty ones that are spread over fewer than ten atoms. The optical permittivity is from r²SCAN in VASP.", "check_against_measurements": {"summary": "Barriers for holes were compared with 18 photoemission values from three groups, mostly of simple oxides on GaN. A change of insulator within one group's values was 0.63 eV off, against 1.03 eV for predicting no change, but among the metal oxides alone it was hardly better than predicting no change. Barriers for electrons failed the same check (1.6 eV off, no better than no change), and oxynitrides, the interface's own dipole and the other properties are unchecked.", "properties": {"barrier for holes": {"bar": "missed, with an error in a change of 0.63 eV, where 0.5 was allowed and predicting no change gives 1.03", "least_change_taken_as_resolved": "0.65 eV"}}, "failed": {"barrier for electrons": "an error in a change of 1.63 eV, against a bar of 0.50 and 1.60 for predicting no change"}}, "known_limit": "Against 12 measured cases on GaN and SiC, ten of this method's conduction edges were within about 0.8 eV, as often high as low. MgO's was about 3 eV too low, and that of an oxide of Al and Ti 1.5 eV too high. So a change in the barrier for electrons between insulators was no better than predicting none.", "caveats": ["By our own rule, a cell is partly crystallised if its cations' strongest Bragg peak is over half a perfect crystal's. Glassy ones have 0.15 to 0.4 of it, and some lie between.", "The hybrid's gaps of these glasses can miss those of real films by about 2 eV either way. Silica's is 9.9 eV against a measured 8.9 (Afanas'ev and Stesmans, 2000), and MgO's barriers on GaN are 2.3 eV for holes and 0.1 for electrons, against a measured 1.2 and 2.8 (Supardan and colleagues, 2019)."], "quench_ps": 13.8, "partly_crystallised": false, "density_g_cm3": 5.353, "optical_permittivity_zz": 3.884, "gap_ev": {"r2scan": 4.036, "hse06": 5.045, "dielectric_dependent_pbe0": 5.847, "dielectric_dependent_pbe0_with_vibrations": 5.729}, "cations": {"La": {"anions_around": 6.333, "median_bond_angstrom": 2.459}, "Y": {"anions_around": 6.036, "median_bond_angstrom": 2.289}}, "largest_force_left_ev_angstrom": 0.014, "structure_from_learned_potential": {"lattice_angstrom": [[11.671, 0.0, 0.0], [0.0, 11.671, 0.0], [0.0, 0.0, 11.671]], "sites_fractional": [["O", 0.9976, 0.8091, 0.9394], ["Y", 0.3839, 0.6793, 0.9238], ["O", 0.3367, 0.27, 0.9487], ["O", 0.7331, 0.4071, 0.873], ["Y", 0.8742, 0.6215, 0.6181], ["Y", 0.4461, 0.6211, 0.3294], ["O", 0.0228, 0.6009, 0.0236], ["Y", 0.4004, 0.885, 0.4647], ["O", 0.9641, 0.267, 0.6061], ["O", 0.5988, 0.4819, 0.3505], ["La", 0.1145, 0.8955, 0.62], ["O", 0.5059, 0.7171, 0.4959], ["Y", 0.6527, 0.9037, 0.1168], ["O", 0.5059, 0.7852, 0.0281], ["O", 0.8102, 0.1713, 0.807], ["La", 0.7344, 0.6367, 0.3395], ["La", 0.8013, 0.3373, 0.6859], ["Y", 0.2797, 0.3892, 0.3348], ["O", 0.9585, 0.6754, 0.2919], ["Y", 0.9967, 0.4799, 0.3118], ["O", 0.2124, 0.5256, 0.6996], ["O", 0.8655, 0.3542, 0.3642], ["Y", 0.9272, 0.7515, 0.1101], ["La", 0.0966, 0.6403, 0.8302], ["O", 0.7487, 0.0484, 0.0628], ["O", 0.4859, 0.7083, 0.7482], ["O", 0.3471, 0.9756, 0.9084], ["O", 0.5394, 0.9749, 0.3701], ["O", 0.7646, 0.7836, 0.001], ["Y", 0.4416, 0.1344, 0.2897], ["Y", 0.6375, 0.7845, 0.6242], ["O", 0.7877, 0.7589, 0.4947], ["La", 0.5364, 0.3712, 0.5083], ["O", 0.3705, 0.5045, 0.4611], ["O", 0.3016, 0.9829, 0.6163], ["O", 0.117, 0.3452, 0.422], ["O", 0.0741, 0.8612, 0.4185], ["O", 0.2582, 0.7535, 0.5493], ["O", 0.3372, 0.2674, 0.1923], ["Y", 0.914, 0.0846, 0.1416], ["Y", 0.0876, 0.4171, 0.6004], ["La", 0.6784, 0.0684, 0.4501], ["La", 0.16, 0.2389, 0.0816], ["O", 0.7395, 0.68, 0.7565], ["O", 0.3115, 0.0347, 0.3814], ["O", 0.5369, 0.9445, 0.6309], ["Y", 0.1925, 0.5718, 0.1132], ["O", 0.0868, 0.3326, 0.9055], ["Y", 0.428, 0.3955, 0.0593], ["Y", 0.9794, 0.2064, 0.4205], ["O", 0.2033, 0.2711, 0.6795], ["O", 0.956, 0.492, 0.7291], ["O", 0.4936, 0.0137, 0.1402], ["O", 0.2472, 0.0068, 0.1352], ["O", 0.3693, 0.5104, 0.1921], ["O", 0.7023, 0.4949, 0.6079], ["O", 0.098, 0.0014, 0.7799], ["Y", 0.6602, 0.0708, 0.7287], ["La", 0.7112, 0.3431, 0.2389], ["O", 0.0776, 0.4085, 0.1495], ["O", 0.2523, 0.7688, 0.8041], ["O", 0.3792, 0.2593, 0.4408], ["La", 0.0268, 0.1758, 0.7941], ["O", 0.0361, 0.1022, 0.9967], ["O", 0.7942, 0.5312, 0.1614], ["Y", 0.389, 0.8959, 0.7521], ["O", 0.6031, 0.2175, 0.3546], ["La", 0.9285, 0.4291, 0.9944], ["Y", 0.2594, 0.1507, 0.5401], ["O", 0.584, 0.6929, 0.2271], ["Y", 0.146, 0.9994, 0.2999], ["O", 0.1759, 0.5523, 0.3001], ["O", 0.5733, 0.2821, 0.0837], ["O", 0.98, 0.75, 0.7047], ["Y", 0.8986, 0.8655, 0.3608], ["O", 0.4542, 0.4497, 0.701], ["O", 0.5718, 0.1141, 0.8788], ["Y", 0.7101, 0.2159, 0.9674], ["O", 0.3273, 0.7784, 0.3135], ["Y", 0.8452, 0.8209, 0.8303], ["O", 0.0989, 0.0779, 0.4911], ["O", 0.0585, 0.1572, 0.2487], ["O", 0.5154, 0.5353, 0.9486], ["O", 0.6579, 0.2089, 0.599], ["O", 0.8554, 0.056, 0.3556], ["Y", 0.2878, 0.3828, 0.8041], ["Y", 0.4316, 0.1123, 0.9932], ["Y", 0.1453, 0.6921, 0.41], ["La", 0.1501, 0.9305, 0.964], ["O", 0.2546, 0.7456, 0.0541], ["La", 0.6505, 0.6306, 0.0534], ["O", 0.7613, 0.9214, 0.7005], ["O", 0.7761, 0.8168, 0.232], ["O", 0.998, 0.9137, 0.1879], ["O", 0.8451, 0.2711, 0.0927], ["Y", 0.61, 0.5309, 0.7787], ["Y", 0.3706, 0.8619, 0.1485], ["O", 0.2776, 0.5186, 0.9497], ["Y", 0.3655, 0.6137, 0.619], ["O", 0.0173, 0.5664, 0.4966]]}, "structure_after_r2scan": {"lattice_angstrom": [[11.875, 0.055, 0.542], [0.055, 11.489, 0.219], [0.542, 0.219, 11.661]], "sites_fractional": [["O", 0.9863, 0.8153, 0.9343], ["Y", 0.3812, 0.6807, 0.9209], ["O", 0.3412, 0.2687, 0.9482], ["O", 0.714, 0.3904, 0.8672], ["Y", 0.8752, 0.6192, 0.6237], ["Y", 0.4552, 0.6202, 0.3231], ["O", 0.023, 0.6065, 0.0221], ["Y", 0.4095, 0.8925, 0.4489], ["O", 0.9724, 0.2595, 0.6118], ["O", 0.5938, 0.4843, 0.358], ["La", 0.1147, 0.9025, 0.6105], ["O", 0.5182, 0.7147, 0.4884], ["Y", 0.6453, 0.9078, 0.1544], ["O", 0.4921, 0.7778, 0.0219], ["O", 0.807, 0.1572, 0.812], ["La", 0.7222, 0.6503, 0.3494], ["La", 0.8028, 0.3289, 0.6865], ["Y", 0.2835, 0.3981, 0.3305], ["O", 0.926, 0.6595, 0.2919], ["Y", 0.9984, 0.4842, 0.3271], ["O", 0.2111, 0.5257, 0.6993], ["O", 0.8676, 0.3502, 0.3687], ["Y", 0.9126, 0.751, 0.1092], ["La", 0.0928, 0.6467, 0.8231], ["O", 0.7477, 0.0544, 0.0942], ["O", 0.4807, 0.7107, 0.7414], ["O", 0.3459, 0.9697, 0.8868], ["O", 0.5571, 0.9742, 0.3432], ["O", 0.758, 0.7946, 0.0135], ["Y", 0.4624, 0.1509, 0.2711], ["Y", 0.6364, 0.7831, 0.6315], ["O", 0.7901, 0.7553, 0.5034], ["La", 0.5418, 0.3561, 0.5144], ["O", 0.3314, 0.5365, 0.4558], ["O", 0.3054, 0.9968, 0.5951], ["O", 0.1257, 0.3345, 0.4266], ["O", 0.0901, 0.8419, 0.4118], ["O", 0.2735, 0.7688, 0.5612], ["O", 0.3283, 0.2723, 0.1912], ["Y", 0.9137, 0.0768, 0.1536], ["Y", 0.0924, 0.4136, 0.6069], ["La", 0.68, 0.0563, 0.4491], ["La", 0.1582, 0.2412, 0.0852], ["O", 0.7323, 0.6757, 0.7727], ["O", 0.3212, 0.0412, 0.359], ["O", 0.5414, 0.9488, 0.6178], ["Y", 0.1805, 0.5736, 0.1066], ["O", 0.0986, 0.3364, 0.9041], ["Y", 0.4308, 0.3912, 0.0564], ["Y", 0.9798, 0.2014, 0.4249], ["O", 0.2056, 0.2689, 0.6777], ["O", 0.9519, 0.4829, 0.7347], ["O", 0.4848, 0.0134, 0.1328], ["O", 0.2489, 0.0119, 0.1163], ["O", 0.3842, 0.5155, 0.1903], ["O", 0.7159, 0.499, 0.6075], ["O", 0.1021, 0.0029, 0.7745], ["Y", 0.6558, 0.0709, 0.7382], ["La", 0.7199, 0.3515, 0.2405], ["O", 0.0677, 0.4118, 0.1526], ["O", 0.2466, 0.7657, 0.8084], ["O", 0.3869, 0.2729, 0.4324], ["La", 0.0253, 0.1745, 0.8052], ["O", 0.0383, 0.1024, 0.0016], ["O", 0.7839, 0.5359, 0.1396], ["Y", 0.3748, 0.8942, 0.7278], ["O", 0.6113, 0.2169, 0.3611], ["La", 0.9306, 0.4329, 0.9985], ["Y", 0.253, 0.1621, 0.5231], ["O", 0.5892, 0.7157, 0.2216], ["Y", 0.1555, 0.9975, 0.296], ["O", 0.1704, 0.5575, 0.2923], ["O", 0.572, 0.2843, 0.1135], ["O", 0.9746, 0.7531, 0.701], ["Y", 0.9146, 0.8491, 0.3662], ["O", 0.456, 0.4486, 0.6921], ["O", 0.5731, 0.1204, 0.8942], ["Y", 0.7053, 0.209, 0.9801], ["O", 0.3371, 0.778, 0.3169], ["Y", 0.8373, 0.8219, 0.8325], ["O", 0.1029, 0.0691, 0.4812], ["O", 0.0569, 0.1506, 0.2493], ["O", 0.5115, 0.5372, 0.9432], ["O", 0.6614, 0.2069, 0.6013], ["O", 0.8676, 0.0458, 0.3731], ["Y", 0.2763, 0.3781, 0.8089], ["Y", 0.4122, 0.0965, 0.9859], ["Y", 0.1834, 0.6783, 0.4251], ["La", 0.1454, 0.9237, 0.9656], ["O", 0.2485, 0.7497, 0.0584], ["La", 0.6406, 0.6366, 0.042], ["O", 0.7486, 0.9161, 0.7062], ["O", 0.7808, 0.8355, 0.2525], ["O", 0.0054, 0.9034, 0.184], ["O", 0.846, 0.2716, 0.0893], ["Y", 0.6075, 0.5203, 0.7757], ["Y", 0.3672, 0.8575, 0.1423], ["O", 0.2783, 0.5158, 0.9515], ["Y", 0.3718, 0.6146, 0.6196], ["O", 0.0276, 0.566, 0.5021]]}, "run_times": ["r²SCAN and HSE06 on the channel's crystal in our DFT code (8 atoms): 8 s on 16 vCPUs (Intel Xeon).", "melt, quench and vibrations of the glass with PET-MAD, 6 runs (100 atoms): 832 to 2,597 s each on 4 vCPUs (AMD EPYC, Intel Xeon).", "r²SCAN relaxation of the glass in our DFT code, 6 runs (100 atoms): 227 to 1,230 s each on 16 vCPUs (AMD EPYC, Intel Xeon).", "levels of the glass in our DFT code, once with HSE06 and twice with dielectric-dependent PBE0, 6 runs (100 atoms): 257 to 432 s each on 16 vCPUs (AMD EPYC, Intel Xeon).", "melt and quench of the insulator on the channel with PET-MAD, 10 runs (270 atoms): 1,008 to 3,319 s each on 16 vCPUs (AMD EPYC).", "r²SCAN relaxation of the stack in our DFT code, 10 runs (366 atoms): 170 to 353 s each on 16 vCPUs (AMD EPYC, Intel Xeon)."]}